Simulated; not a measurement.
{"property": "migration barrier of a dopant or an impurity", "host": "ZrO2", "host_structure": "tetragonal", "guest": "Cu", "defect": "interstitial Cu", "charge": 2, "unpaired_electrons": 1, "choice_of_charge": "A rough first look in r²SCAN tried the charges +2, +1 and 0. This one was taken as the lowest of those over part of the gap. It needn't be the stable one at a given Fermi level.", "definition": "The highest point of the lowest path that was found on which the guest can travel without end in at least one direction, counted from the defect's lowest form (a form is a relaxed local minimum), at a fixed charge and spin. As for diffusion in equilibrium, the path needn't pass through that form, though a guest that starts there has to get out of it first. The guest may take a host atom's site while that atom stays beside it (within 3.3 Å for the lowest form, unless the path has a lower one, and about 4.7 Å on the way, or 0.3 Å more in the larger cell). It leaves out the energy to form the defect, and any trapping at others.", "method": "Plane-wave PAW DFT in our DFT code, on the host's r²SCAN lattice, with the supercell fixed and all atoms free. Forms were relaxed from many starts and joined by climbing-image elastic bands, in r²SCAN at 420 eV, in 96 sites with one mean-value k-point. The search then went on from its low forms and hops in 216 sites with the Γ point. In all it took 62 relaxations and 44 bands in r²SCAN. r²SCAN's barrier is from single points on the deciding structures, at 520 eV with one mean-value k-point. HSE06's adds to each of those the change from r²SCAN to HSE06 in the 96-site cell, where both relaxed the forms and the bands. HSE06 had no search of its own. The number of unpaired electrons was held, and a path on which it changes could be lower. A charged cell has a uniform background, and no correction, which would nearly cancel in a barrier. There is no zero-point, thermal, spin–orbit or added dispersion term.", "known_errors": "Against measured barriers of interstitials, r²SCAN missed 13 in covalent semiconductors, mostly silicon, by 0.11 eV on average (at worst 0.75 too low); 5 of H, Li and He in TiO₂, SnO₂ and In₂O₃ by 0.42 eV on average (at worst 1.15 too low); and 10 loosely measured ones, most in nitrides, by 0.43 eV on average (at worst 1.15 too low). HSE06 did about as well. None was of a halogen or in HfO₂, ZrO₂ or Al₂O₃, and a measured barrier can include trapping or be along a harder direction. The search can miss a lower form or path. A second one, with other random starts and twice the effort, moved 3 of 97 barriers by over 0.1 eV. VASP, on the same structures, came within 0.02 eV of 18 r²SCAN barriers of closed-shell defects in hosts with a gap, on average, and 0.11 at worst.", "doubts": ["Some of these results are doubtful; see the notes after them."], "migration_barrier_eV": {"r2SCAN": 1.98, "HSE06": null}, "r2SCAN_barrier_is_for_travel": "in all three dimensions", "why_null": {"HSE06": "In the smaller cell the highest point of its hop was an end that had to be held in place, so HSE06's change wasn't taken at a saddle. The whole of the smaller cell, where HSE06's change is taken, distorted at the lowest form or the saddle."}, "directions": {"about": "These are r²SCAN's as relaxed, and those by extent count from form A. Directions and planes are in the conventional cell, and stand for their equivalents, which together may span more dimensions than one path does. All but the lowest had a lighter search, and so are upper bounds.", "r2SCAN_barriers_by_extent_of_travel_eV": {"in all three dimensions": 1.98}}, "path": {"about": "Structures and energies here are r²SCAN's as relaxed, before the final single points, and energies count from form A. A letter stands for all of a form's copies by symmetry, and a hop may be taken either way. Up to five of the lowest forms are listed, with those on the path. Other atoms than those named may lie well off their sites.", "forms": {"A": {"r2SCAN_energy_eV": 0.0, "is": "Cu between the sites. Nearest to the guest are 5 O at 1.94 to 2.15 Å and 1 O at 2.39 Å."}, "B": {"r2SCAN_energy_eV": 1.9, "is": "Cu between the sites. Nearest to the guest are 4 O at 1.83 to 2.01 Å."}}, "hops": [{"hop": 1, "between": ["A", "B"], "largest_moves": "Cu by 1.6 Å", "r2SCAN_energies_along_it_eV": [0.0, 0.08, 0.26, 0.68, 1.47, 1.98, 1.9], "is_the_highest": true, "its_moments_or_occupations_change_on_the_way": true}], "a_sequence_of_hops_that_repeats": [1, 1], "at_the_highest_saddle": "Nearest to the guest are 3 O at 1.81 to 1.95 Å."}, "r2SCAN_as_relaxed_by_sites_in_the_supercell_eV": {"96": 1.62, "216": 1.98}, "structures": {"about": "The cells are the host's r²SCAN ones. The atoms are those within 4.5 Å of the guest, in Å from it, as r²SCAN relaxed them. The saddle needn't lie beside the lowest form.", "space_group": "P4_2/nmc (137)", "conventional_cell_ang": [[3.601, 0.0, 0.0], [0.0, 3.601, 0.0], [0.0, 0.0, 5.227]], "supercell_ang": [[10.803, 0.0, 10.454], [0.0, 10.803, 10.454], [-10.803, 0.0, 10.454]], "lowest_form": ["Cu 0.00 0.00 0.00", "O -1.53 -0.02 -1.20", "O -0.16 -1.87 0.53", "O 1.44 0.02 1.31", "O -0.16 1.89 0.47", "O 1.70 -0.04 -1.31", "O -1.98 0.02 1.34", "Zr -0.28 -0.05 2.57", "Zr 1.73 1.97 -0.51", "Zr 1.71 -2.03 -0.51", "O 0.08 1.83 -2.11", "O 0.02 -1.90 -2.07", "Zr -2.11 1.87 -0.35", "Zr -2.07 -1.95 -0.38", "Zr -0.14 -0.03 -3.05", "O -0.25 1.84 3.29", "O -0.25 -1.93 3.31", "O 3.40 -1.81 0.64", "O 3.42 1.76 0.64", "Zr 3.37 -0.04 2.18", "O 1.63 3.59 1.14", "O 1.61 -3.64 1.14", "O 1.49 -0.04 3.90", "Zr -0.18 3.60 2.19", "O -2.01 3.52 1.19", "O -1.99 -3.57 1.19", "O -3.81 -1.79 0.66", "O -3.85 1.76 0.68", "Zr -0.18 -3.69 2.21", "O -1.95 3.59 -1.44", "O 3.41 1.82 -1.99", "O 1.68 -0.05 -4.04", "O 3.40 -1.90 -1.99", "O 1.74 3.73 -1.49", "O -1.94 -3.67 -1.44", "O -1.97 -0.04 3.94", "O 1.71 -3.79 -1.49", "O -3.58 1.68 -1.97", "O -1.98 -0.03 -3.95", "Zr -3.82 -0.04 2.25", "O -3.56 -1.75 -1.98"], "highest_saddle": ["Cu 0.00 0.00 0.00", "O 1.66 -0.59 0.43", "O -1.19 1.11 -0.86", "O -0.57 0.94 1.61", "O -0.58 -2.22 -0.58", "O 0.92 -0.44 -2.15", "Zr -1.14 -0.73 -2.02", "Zr 1.53 1.41 1.34", "O -2.69 -0.70 -0.13", "Zr -2.58 1.19 0.95", "Zr 1.22 -2.55 1.04", "O -0.55 -2.19 2.05", "O 0.96 2.94 0.03", "O 1.26 -0.22 2.86", "Zr 2.87 -0.58 -1.49", "O 2.98 1.32 -0.42", "Zr -2.39 -2.35 1.09", "Zr -0.83 3.09 -1.54", "O -2.47 -0.52 2.56", "O -0.90 0.91 -3.38", "Zr -0.62 -0.57 3.63", "O 2.90 -2.46 -0.54", "O 0.92 2.82 -2.60", "O -2.53 3.05 0.00", "O -0.84 -2.37 -3.26", "O 1.16 2.96 2.69", "O -2.94 -0.73 -2.87", "O 3.27 1.42 2.27", "O 2.81 1.14 -3.10", "Zr 2.74 2.99 -1.63", "O 2.95 -2.43 2.13", "O 1.06 -4.25 -0.04", "Zr 1.00 1.22 -4.19"]}, "notes_on_the_results": {"doubts": ["r²SCAN's barrier changed by +0.36 eV from the smaller supercell to the larger, so it may not be converged in the cell's size.", "With this defect the whole of the smaller supercell can distort from the tetragonal structure, and fall in r²SCAN by 0.7 eV. The barrier is for a host that doesn't, and since the search sets aside any path on which it does, a lower one is likelier than usual.", "The lowest form's or the saddle's largest moves, in the smaller cell and then in HSE06, add up to over 0.8 Å, so HSE06's value is less sure."]}, "warnings_in_any_run_including_those_set_aside": {"cutoff_below_recommended": "The cutoff of 420 eV is below the recommended 500 eV.", "changed_orbitals": "An atom's p, d or f electrons moved to other orbitals or atoms between two SCF runs.", "lost_moment": "An atom or the cell lost its initial magnetic moment.", "changed_spin": "The magnetic moment of an atom or the cell changed by 0.2 Bohr magnetons between two SCF runs.", "neb_electronic_states": "The barrier may be based on energies from two different electronic states.", "barrier_in_doubt": "The path is highest at an end point, so it has no barrier, to the accuracy of force_tolerance.", "neb_end_point": "The first end point has a residual force of 0.111 eV/Å, so the barrier from this end point is underestimated."}, "run_times": ["a first look at one charge, with several r²SCAN relaxations side by side, in our DFT code (97 atoms): 576 s on 16 vCPUs (AMD EPYC).", "a stretch of the search, which is many r²SCAN relaxations and elastic bands, in our DFT code, 5 runs (97 to 217 atoms): 184 to 6,570 s each on 16 vCPUs (AMD EPYC).", "r²SCAN single point, in our DFT code, 2 runs (97 atoms): 23 to 27 s each on 16 vCPUs (AMD EPYC).", "r²SCAN single point, at the higher cutoff and on the finer mesh, in our DFT code, 2 runs (217 atoms): 126 to 137 s each on 16 vCPUs (AMD EPYC).", "relaxations in r²SCAN and then in HSE06, in our DFT code (97 atoms): 520 s on 16 vCPUs (AMD EPYC).", "elastic bands in r²SCAN and then in HSE06, with their ends' relaxations, in our DFT code (97 atoms): 2,351 s on 16 vCPUs (AMD EPYC).", "HSE06 single point, in our DFT code (97 atoms): 161 s on 16 vCPUs (AMD EPYC)."]}